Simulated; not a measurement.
{"material": "amorphous SiO₂/largely crystalline HfO₂ with an oxide layer of 50% Al and 50% Ta, at 10.9×10¹⁴ cations/cm²", "family": "thinner and thicker dipole layers between amorphous silica and largely crystalline hafnia", "design": {"dopant": "Ta", "codopant": "Al", "share": 50, "cations": 12}, "added_cations_1e14_per_cm2": {"Al": 5.44, "Ta": 5.44}, "method": "Learned potentials made this structure. NEP89 quenched the two films, and PET-MAD relaxed them, and then, with every mass set to 25 u, melted the middle of the stack at 5000 K, held it at 3200 K for 4.5 ps, cooled it to 1400 K in 9 ps and then to 100 K, and relaxed it. r²SCAN at 500 eV (PAW, Γ point, dipole correction) then relaxed it for up to 12 steps, towards 0.12 eV/Å. Atoms tagged 0 stayed where the potentials put them, and those tagged 2 moved as one body. The undoped stacks' and crystalline oxides' values were calculated beforehand in the DFT code, with the same PAW files. A threshold shift is the vacuum step of a blank, which is the same stack with a layer of HfO₂, less this stack's. The blank's layer has as many cations as this one. What HSE06 adds to the blank is taken from a blank with eight. No cell was tested for whether bonds still join the silica to the hafnia.", "check_against_measurements": "At this dose the method failed its check. With La, Al and Y, mean shifts from the blank were 0.37 V off, where predicting no shift gives 0.29, though the three came out in the measured order. From the stack with no layer, which wasn't the check's zero, they were 0.20 V off. The measured values were interpolated or scaled from other doses, and the other elements and quantities are unchecked at this one. Measured with Al alone, in other stacks: +40 mV for each 10¹⁴/cm² (Suarez-Segovia et al., IEEE Electron Device Letters), and +0.12 V for 0.56 nm of its oxide (Zheng et al., IEEE Transactions on Electron Devices, 2022). Measured with Ta alone, in other stacks: about +0.1 V from a cap of unknown dose (Sato et al., VLSI Symposium 2008).", "limits": "There is no silicon channel, gate metal or fixed charge, and the layer was put at the interface by hand. The potentials have no explicit long-range electrostatics. PET-MAD's energies favour large dipoles more than r²SCAN's do, so it probably exaggerates differences between layers. The slab's free faces can set its gap. The melt's height is fixed by an assumed volume for each oxide, which the added thickness mostly repeats.", "note": "This is one small glass. Its step scatters from glass to glass by 0.6 to 1.2 V, depending on the layer, so only the mean of many is a prediction. A state's shares are as the DFT code divides it among the atoms, and another division would give other shares.", "zero_of_the_shifts": "The blank only adds HfO₂ to HfO₂, which should shift nothing, yet its vacuum step lies 0.41 ± 0.05 V from that of the stack with no layer, for an unknown cause. So the zero of these shifts is unsure by about that much, and those from the blank were mostly more negative than the measured ones.", "threshold_shift_of_all_cells_V": {"mean": 0.024, "standard_error": 0.073, "cells": 128, "mean_from_the_stack_with_no_layer": 0.434}, "r2SCAN": {"vacuum_step_hafnia_less_silica_eV": -0.971, "slab_gap_eV": 3.917, "highest_filled_state_shares": {"Si": 0.0, "O": 0.95, "Hf": 0.05, "Al": 0.0, "Ta": 0.0}, "lowest_empty_state_shares": {"Si": 0.01, "O": 0.33, "Hf": 0.06, "Al": 0.01, "Ta": 0.6}, "threshold_shift_V": -0.941, "largest_force_left_eV_per_angstrom": 0.095, "dopants": {"Al": {"effective_coordination_number": 4.5, "oxygen_bond_angstrom": 1.815, "share_of_its_oxygens_on_Si": 0.15, "share_of_its_oxygens_on_Hf": 0.7}, "Ta": {"effective_coordination_number": 4.72, "oxygen_bond_angstrom": 1.92, "share_of_its_oxygens_on_Si": 0.35, "share_of_its_oxygens_on_Hf": 0.42}}, "Si_O_Si_bridges": 41, "oxygens_on_one_Si": 14, "O_O_bonds": 0}, "structure_from_the_learned_potentials": {"cell_angstrom": [10.5, 10.5, 30.0], "elements": "Si O Si O O O O O O Si O O O O Si Si O Si O Si O O O O Si O Si Si O O Si O O Si Si Si O O O Si O Si O O O Si Si Si Si O O O O O O O O O O O Si Si O O Si O O Si O O O O O O O Hf Hf O O Hf O O O Hf O O Hf O Hf O O Hf O Hf O O Hf Hf O O Hf O O Hf O O O O Hf Hf Hf O O O O O Hf O Hf O O O O O O O O Hf Hf O O O Hf Hf Hf O O O O O O Hf Hf O O O Al O Al O O Ta O Al O O Ta O Ta O Al O O O O O O O Ta O O Ta O O Ta O Al O O Al", "tags": "000101000011010100011110011110011111011001010010000110010001110111100011112121111121212121212111112212112121222211122122222112111221221212221222111111111111111111111111111111111111", "positions_angstrom": [[9.522, 5.212, 6.261], [1.116, 10.161, 7.471], [8.882, 2.516, 6.254], [1.535, 9.343, 11.275], [2.77, 6.05, 5.428], [8.065, 3.508, 12.044], [8.828, 3.955, 5.477], [6.67, 3.954, 8.827], [2.35, 8.626, 5.546], [1.227, 9.735, 5.882], [10.416, 4.727, 14.92], [8.227, 3.556, 15.602], [7.623, 1.512, 5.987], [5.153, 7.929, 10.087], [9.323, 7.994, 6.201], [3.318, 4.397, 9.014], [2.025, 3.406, 5.166], [4.542, 7.228, 8.712], [2.175, 1.933, 7.217], [2.498, 0.11, 11.02], [8.493, 1.294, 10.559], [0.687, 1.81, 9.326], [2.002, 1.632, 11.473], [5.944, 7.46, 7.893], [6.15, 8.318, 6.513], [3.647, 10.49, 12.167], [8.894, 5.02, 15.333], [9.559, 7.954, 9.276], [2.768, 0.255, 9.413], [8.635, 5.38, 7.628], [1.447, 2.0, 5.759], [8.023, 7.47, 9.649], [6.116, 2.199, 10.768], [5.11, 5.639, 15.568], [9.331, 4.353, 11.478], [1.206, 2.761, 10.573], [1.71, 0.561, 5.039], [4.249, 3.111, 9.265], [7.004, 7.684, 12.006], [3.375, 7.465, 5.997], [9.518, 6.581, 5.418], [7.482, 2.028, 11.646], [7.717, 8.217, 6.093], [4.093, 5.784, 9.36], [3.365, 7.484, 7.622], [2.111, 4.739, 6.142], [0.773, 7.937, 11.586], [8.258, 4.146, 8.604], [6.875, 0.624, 7.153], [3.033, 4.495, 7.438], [9.944, 7.774, 7.707], [4.688, 2.074, 13.878], [0.15, 3.407, 11.596], [5.924, 9.937, 6.605], [8.842, 2.826, 7.852], [9.607, 9.526, 9.745], [4.935, 7.755, 5.542], [0.576, 4.932, 6.641], [10.242, 9.147, 5.512], [0.247, 7.308, 10.169], [8.302, 10.462, 9.643], [5.774, 2.67, 9.264], [5.98, 1.523, 8.145], [9.995, 8.268, 12.559], [6.743, 8.162, 10.456], [9.095, 4.478, 9.898], [9.414, 5.802, 12.115], [1.67, 0.915, 8.369], [10.326, 1.927, 5.882], [8.086, 10.448, 7.998], [2.038, 4.022, 9.947], [1.73, 6.836, 12.333], [1.306, 1.106, 21.313], [4.299, 6.492, 14.4], [1.384, 4.667, 24.957], [9.944, 1.826, 20.7], [8.39, 6.112, 23.427], [2.48, 3.228, 20.057], [4.681, 0.118, 17.721], [6.534, 7.513, 20.655], [8.228, 3.476, 20.832], [10.046, 0.115, 19.61], [6.633, 2.277, 22.951], [3.499, 4.615, 21.048], [1.378, 2.224, 24.894], [8.258, 0.964, 21.328], [3.133, 3.52, 24.533], [4.685, 7.683, 19.259], [6.634, 3.527, 24.537], [7.221, 1.445, 13.111], [4.888, 9.918, 24.953], [10.02, 7.323, 20.663], [10.131, 7.519, 22.936], [2.979, 7.698, 20.679], [8.379, 6.143, 21.323], [1.396, 4.609, 17.254], [3.112, 3.729, 18.119], [0.521, 6.534, 17.501], [6.638, 10.246, 23.14], [8.39, 9.924, 24.951], [3.105, 1.223, 20.438], [3.138, 4.991, 23.141], [6.929, 6.126, 19.285], [6.503, 2.223, 20.857], [10.134, 10.246, 23.13], [1.744, 6.072, 21.286], [3.132, 2.27, 22.946], [3.5, 0.088, 15.384], [4.888, 0.861, 23.431], [10.137, 8.773, 24.519], [1.385, 0.858, 23.419], [10.126, 2.273, 22.94], [2.128, 7.355, 18.615], [10.182, 8.199, 18.476], [4.168, 8.142, 16.88], [8.386, 2.231, 24.903], [4.888, 6.109, 23.43], [8.847, 0.467, 17.314], [3.139, 8.772, 24.524], [6.648, 7.525, 22.945], [3.141, 7.518, 22.941], [3.139, 10.242, 23.133], [4.882, 4.67, 24.961], [2.817, 2.467, 16.51], [9.992, 5.713, 19.252], [1.387, 7.476, 24.889], [4.943, 0.983, 21.289], [8.155, 9.891, 18.964], [1.205, 9.623, 18.977], [8.397, 7.481, 24.902], [6.636, 4.997, 23.148], [7.132, 8.736, 17.48], [8.385, 0.865, 23.425], [1.386, 6.104, 23.423], [6.554, 2.626, 14.633], [4.88, 2.227, 24.907], [4.088, 5.334, 16.854], [4.892, 7.477, 24.9], [8.387, 4.675, 24.958], [10.136, 4.991, 23.137], [4.71, 6.455, 21.381], [6.642, 8.774, 24.529], [10.133, 3.521, 24.529], [1.388, 9.918, 24.944], [9.819, 2.694, 18.895], [5.571, 4.27, 14.901], [3.796, 6.74, 17.994], [3.063, 9.68, 20.078], [3.003, 0.706, 17.09], [8.213, 8.176, 14.717], [2.353, 4.746, 14.483], [1.347, 3.464, 15.459], [6.306, 6.483, 16.171], [5.342, 8.972, 18.117], [1.744, 2.052, 14.157], [10.413, 2.439, 16.275], [8.831, 2.302, 17.281], [6.651, 1.771, 16.39], [8.284, 4.851, 19.529], [3.559, 5.389, 19.227], [5.772, 1.487, 17.864], [1.88, 9.75, 17.034], [5.22, 3.734, 21.104], [2.18, 1.076, 18.648], [4.678, 2.57, 18.669], [6.304, 9.33, 19.736], [1.639, 7.087, 15.884], [8.019, 5.676, 14.164], [3.268, 1.01, 13.765], [6.991, 9.756, 10.305], [2.611, 8.556, 14.176], [2.453, 6.671, 14.1], [7.081, 1.272, 19.035], [1.078, 8.548, 20.804], [8.47, 7.246, 13.112], [7.705, 3.831, 18.094], [2.854, 8.832, 15.886], [9.041, 6.218, 16.537], [8.448, 8.497, 20.5], [7.648, 7.539, 16.264]]}, "structure_after_r2SCAN": {"cell_angstrom": [10.5, 10.5, 30.0], "elements": "Si O Si O O O O O O Si O O O O Si Si O Si O Si O O O O Si O Si Si O O Si O O Si Si Si O O O Si O Si O O O Si Si Si Si O O O O O O O O O O O Si Si O O Si O O Si O O O O O O O Hf Hf O O Hf O O O Hf O O Hf O Hf O O Hf O Hf O O Hf Hf O O Hf O O Hf O O O O Hf Hf Hf O O O O O Hf O Hf O O O O O O O O Hf Hf O O O Hf Hf Hf O O O O O O Hf Hf O O O Al O Al O O Ta O Al O O Ta O Ta O Al O O O O O O O Ta O O Ta O O Ta O Al O O Al", "tags": "000101000011010100011110011110011111011001010010000110010001110111100011112121111121212121212111112212112121222211122122222112111221221212221222111111111111111111111111111111111111", "positions_angstrom": [[9.522, 5.212, 6.261], [1.116, 10.161, 7.471], [8.882, 2.516, 6.254], [1.529, 9.304, 11.22], [2.77, 6.05, 5.428], [8.074, 3.475, 12.046], [8.828, 3.955, 5.477], [6.67, 3.954, 8.827], [2.35, 8.626, 5.546], [1.227, 9.735, 5.882], [10.364, 4.622, 14.838], [8.17, 3.486, 15.537], [7.623, 1.512, 5.987], [5.139, 7.944, 10.08], [9.323, 7.994, 6.201], [3.318, 4.393, 9.014], [2.025, 3.406, 5.166], [4.542, 7.228, 8.712], [2.175, 1.933, 7.217], [2.505, 0.064, 10.984], [8.497, 1.294, 10.534], [0.684, 1.799, 9.323], [2.013, 1.586, 11.454], [5.944, 7.46, 7.893], [6.15, 8.318, 6.513], [3.666, 10.408, 12.106], [8.85, 4.941, 15.259], [9.544, 7.945, 9.271], [2.784, 0.248, 9.386], [8.635, 5.38, 7.628], [1.447, 2.0, 5.759], [8.005, 7.472, 9.635], [6.12, 2.2, 10.762], [5.086, 5.552, 15.489], [9.338, 4.32, 11.48], [1.216, 2.736, 10.576], [1.71, 0.561, 5.039], [4.251, 3.111, 9.254], [6.992, 7.68, 11.993], [3.375, 7.465, 5.997], [9.518, 6.581, 5.418], [7.486, 2.005, 11.629], [7.717, 8.217, 6.093], [4.093, 5.783, 9.359], [3.365, 7.484, 7.622], [2.111, 4.739, 6.142], [0.779, 7.895, 11.553], [8.258, 4.146, 8.604], [6.875, 0.624, 7.153], [3.033, 4.495, 7.438], [9.944, 7.774, 7.707], [4.657, 1.928, 13.884], [0.158, 3.375, 11.6], [5.924, 9.937, 6.605], [8.842, 2.826, 7.852], [9.6, 9.512, 9.751], [4.935, 7.755, 5.542], [0.576, 4.932, 6.641], [10.242, 9.147, 5.512], [0.227, 7.276, 10.144], [8.304, 10.455, 9.636], [5.774, 2.671, 9.26], [5.98, 1.523, 8.145], [10.024, 8.227, 12.555], [6.732, 8.169, 10.452], [9.1, 4.451, 9.9], [9.429, 5.777, 12.101], [1.67, 0.915, 8.369], [10.326, 1.927, 5.882], [8.086, 10.448, 7.998], [2.045, 4.002, 9.953], [1.758, 6.774, 12.232], [1.27, 0.995, 21.24], [4.301, 6.417, 14.308], [1.348, 4.562, 24.881], [9.909, 1.721, 20.63], [8.353, 6.007, 23.351], [2.459, 3.112, 19.985], [4.628, 0.019, 17.681], [6.494, 7.385, 20.573], [8.196, 3.37, 20.744], [9.994, 0.015, 19.55], [6.596, 2.171, 22.875], [3.463, 4.507, 20.977], [1.342, 2.118, 24.818], [8.222, 0.863, 21.25], [3.097, 3.414, 24.458], [4.649, 7.561, 19.186], [6.598, 3.421, 24.462], [7.224, 1.373, 13.07], [4.851, 9.812, 24.878], [9.984, 7.207, 20.586], [10.095, 7.414, 22.86], [2.938, 7.58, 20.602], [8.346, 6.019, 21.239], [1.365, 4.509, 17.164], [3.075, 3.624, 18.053], [0.501, 6.438, 17.426], [6.601, 10.141, 23.064], [8.354, 9.819, 24.876], [3.073, 1.099, 20.382], [3.101, 4.885, 23.066], [6.914, 6.022, 19.188], [6.468, 2.126, 20.789], [10.098, 10.14, 23.054], [1.694, 5.963, 21.213], [3.096, 2.164, 22.87], [3.439, -0.035, 15.355], [4.851, 0.755, 23.356], [10.101, 8.668, 24.444], [1.349, 0.752, 23.343], [10.09, 2.168, 22.864], [2.088, 7.217, 18.543], [10.149, 8.088, 18.406], [4.106, 8.042, 16.822], [8.349, 2.126, 24.827], [4.851, 6.003, 23.354], [8.809, 0.366, 17.261], [3.103, 8.666, 24.448], [6.611, 7.419, 22.869], [3.105, 7.412, 22.865], [3.103, 10.137, 23.057], [4.845, 4.564, 24.886], [2.751, 2.354, 16.459], [9.976, 5.594, 19.169], [1.351, 7.371, 24.813], [4.916, 0.884, 21.217], [8.099, 9.791, 18.919], [1.146, 9.532, 18.927], [8.361, 7.375, 24.826], [6.6, 4.892, 23.072], [7.077, 8.644, 17.42], [8.349, 0.759, 23.349], [1.35, 5.998, 23.347], [6.519, 2.532, 14.589], [4.844, 2.121, 24.831], [4.058, 5.237, 16.765], [4.856, 7.372, 24.824], [8.35, 4.569, 24.882], [10.1, 4.886, 23.062], [4.681, 6.343, 21.307], [6.606, 8.669, 24.454], [10.097, 3.415, 24.454], [1.352, 9.812, 24.868], [9.789, 2.582, 18.812], [5.551, 4.192, 14.803], [3.759, 6.627, 17.919], [3.023, 9.563, 20.024], [2.946, 0.592, 17.037], [8.21, 8.124, 14.696], [2.302, 4.686, 14.422], [1.3, 3.37, 15.388], [6.276, 6.401, 16.095], [5.287, 8.868, 18.056], [1.738, 1.965, 14.103], [10.363, 2.334, 16.173], [8.794, 2.194, 17.206], [6.621, 1.661, 16.332], [8.264, 4.742, 19.441], [3.528, 5.28, 19.156], [5.728, 1.381, 17.796], [1.809, 9.637, 16.984], [5.182, 3.632, 21.028], [2.139, 0.961, 18.599], [4.651, 2.493, 18.567], [6.254, 9.212, 19.677], [1.635, 7.002, 15.814], [7.994, 5.638, 14.1], [3.236, 0.873, 13.731], [6.986, 9.76, 10.297], [2.541, 8.485, 14.106], [2.461, 6.587, 14.006], [7.02, 1.159, 18.976], [1.036, 8.429, 20.725], [8.47, 7.225, 13.084], [7.658, 3.71, 18.023], [2.761, 8.702, 15.838], [9.007, 6.126, 16.471], [8.411, 8.381, 20.428], [7.617, 7.448, 16.221]]}, "run_times": ["melt and quench of 2 cells with the learned potential PET-MAD, 64 runs (180 atoms): 3,320 to 6,117 s each on 4 vCPUs (AMD EPYC, Intel Xeon).", "r²SCAN relaxation, 128 runs (180 atoms): 128 to 906 s each on 16 vCPUs (AMD EPYC, Intel Xeon).", "HSE06 single point, 4 runs (180 atoms): 454 to 671 s each on 16 vCPUs (AMD EPYC)."]}